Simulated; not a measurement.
{"formula": "Ni2Ge0.25Fe0.75O4", "space_group": "Fd-3m", "property": "random alloy", "of": {"alloy": "Ni2Ge1-xFexO4", "x": 0.75}, "method": {"name": "r²SCAN+U (U = 2.4 eV on Ni and 2.5 eV on Fe) on a special quasirandom cell of 112 atoms, at 0 K and without the entropy of mixing", "program": "The DFT code, and icet 4.0 for the arrangement", "known_error": "We have no test on such alloys, and in our tests on eight alloys of two metals, the mixing energy missed the measured or fitted one by 17 meV per atom on average, and by 48 in Cu–Au."}, "notes": ["In our tests two codes' mixing energies differed by up to 1.3 meV per atom, which here would be 0.05 eV in the interaction parameter.", "r²SCAN+U can choose the wrong magnetic order for an end member, or give one to a crystal that really has none.", "The cell holds only 4 Ge atoms, so it is a rough stand-in for a random alloy.", "The distances are means over each shared site's 4 nearest atoms.", "The formation energy is relative to Ni's fitted energy, Fe's fitted energy, diamond Ge and O₂'s fitted energy.", "Our list of phases has no other structure of this formula, so none was compared."], "caution": "Some of these results are doubtful; see the notes after them.", "structure": {"origin_choice": 2, "cell": {"a": 8.255}, "sites": [["Ni", "16c", 0, 0, 0], [{"Ge": 0.25, "Fe": 0.75}, "8b", 0.375, 0.375, 0.375], ["O", "32e", 0.244, 0.244, 0.244]], "relaxed_in": "r²SCAN+U", "starting_structure": "one between the relaxed Ni2GeO4 and Ni2FeO4, both begun in the structure of Ni2GeO4, which is a calculated one from the Materials Project"}, "values": {"mixing_energy_meV_per_atom": 0.9, "interaction_parameter_eV_per_shared_site": 0.033, "formation_energy_eV_per_atom": -1.386, "net_spin_moment_μB_per_atom": 0.07, "mean_sizes_of_spin_moments_in_atomic_spheres_μB": {"Ni": 1.44, "Fe": 3.72, "O": 0.12}, "density_g_per_cm3": 5.7, "volume_Å3_per_atom": 10.04, "volume_above_vegards_law_percent": 0.1, "mean_nearest_neighbour_distances_Å": {"Ge–O": 1.77, "Fe–O": 1.91}}, "ground_state": {"method": "r²SCAN+U", "program": "dft", "energy_above_hull_meV_per_atom": 11}, "notes_on_the_results": {"notes": ["The cell has no gap in r²SCAN+U, so HSE06 wasn't run.", "Among measured and predicted phases the hull is of NiFe2O4 (Imma), Ni7O8 (Fm-3m), Ni2GeO4 (Fd-3m) and O, and lies 10 meV per atom below the end members in this structure, from which the mixing energy is taken.", "The mixing energy takes the end members on the cell's own k-points, and would be 0.9 meV per atom with them on their usual meshes. In our tests on small cells of metals, the k-points left errors of up to 4 meV per atom in the mixing energy.", "The cell's spins were started in the ferrimagnetic order that was found for Ni2FeO4, with its ions' orbitals filled as in the end members. Another cell, which was started in Ni2GeO4's order, gave a mixing energy of 18.3 meV per atom, at x = 0.75. No other start was tried, so a lower state may exist, and a real alloy's spins may be disordered. The mixing energy is taken from each end member's own lowest state, which for Ni2GeO4 is antiferromagnetic.", "Of its spins, 32 of the 32 on Ni ended against the net moment, and none had turned over.", "The cell comes out as a metal with its U, which suits insulators: a U favours moments, and an order of charges or orbitals that would open a gap can be missed.", "The structure is the supercell's average, in Ni2GeO4's symmetry, and the atoms lie up to 0.13 Å from its sites. A learned potential took the relaxation's first steps, and DFT finished it."]}, "run_times": {"this_property": ["r²SCAN+U single point, 26 runs: from 4 s (14 atoms, 4×4×4 k-mesh, spin-polarised) to 78 s (28 atoms, 216 k-points, spin-polarised) on 4 vCPUs, summing to 8.7 min.", "r²SCAN+U single point, 5 runs (spin-polarised): from 10 s (14 atoms, 864 k-points) to 48 s (28 atoms, 432 k-points) on 16 vCPUs (AMD EPYC), summing to 2.0 min.", "r²SCAN+U single point, 2 runs (112 atoms, 108 k-points, spin-polarised): 15 to 17 min each on 32 vCPUs (AMD EPYC).", "r²SCAN+U relaxation (14 atoms, 4×4×4 k-mesh, spin-polarised, 5 steps): 8 s on 4 vCPUs (Intel Xeon 6975P-C).", "r²SCAN+U relaxation, 2 runs (14 atoms, 7×7×7 k-mesh, spin-polarised): 15 s (4 steps) and 15 s (5 steps) on 16 vCPUs (AMD EPYC).", "r²SCAN+U relaxation, 2 runs (112 atoms, 60 k-points, spin-polarised, 7 steps): 22 to 23 min each on 32 vCPUs (AMD EPYC).", "r²SCAN+U single point with band energies (28 atoms, 216 k-points, bands at 64 k-points, spin-polarised): 4 s on one H100 GPU.", "r²SCAN+U single point with band energies (28 atoms, 216 k-points, bands at 6 k-points, spin-polarised): 54 s on 4 vCPUs (AMD EPYC 9R45).", "r²SCAN+U single point with band energies, 3 runs (14 atoms, 9×9×9 k-mesh, spin-polarised): from 9 s (bands at 20 k-points) to 17 s (bands at 12 k-points) on 16 vCPUs (AMD EPYC), summing to 39 s.", "The learned potential PET-OMat, first guess at the structure, which DFT may not use (14 atoms): 12 s on 4 vCPUs (AMD EPYC).", "r²SCAN+U search for the lowest filling of the orbitals, 2 runs (14 atoms, 16 k-points, spin-polarised, light settings): 7 to 9 s each on 4 vCPUs (AMD EPYC).", "The learned potential PET-OMat, relaxations of the shaken end members, with the choice of their supercell, 2 runs (112 atoms): 43 to 44 s each on 4 vCPUs (AMD EPYC).", "icet and the learned potential PET-OMat, search for a special quasirandom structure, and its relaxation to start DFT from, 2 runs (112 atoms): 37 to 54 s each on 4 vCPUs (Intel Xeon).", "r²SCAN+U relaxation, unconverged, 4 runs (112 atoms, 60 k-points, spin-polarised): from 29 min (6 steps) to 32 min (7 steps) on 32 vCPUs (AMD EPYC), summing to 2.0 h.", "Together these used 107 vCPU-hours and 4 s of an H100.", "Its runs, timed or not, include those on its pure end members."]}}